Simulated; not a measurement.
{"formula": "K2GaAs2", "space_group": "P2_1/c", "property": "band gap", "method": {"name": "HSE06, without phonons or spin–orbit coupling, but for the values that name the coupling", "program": "dft", "known_error": "In our tests on 150 semiconductors to which it gave 1 to 4 eV, HSE06 missed the measured gap by 0.3 eV on average, and was up to about 1 eV too narrow in ionic ones."}, "notes": ["HSE06's band edges were sought on its k-mesh, at points where the ground state's bands lie at or near their edges, and where its own levels pointed to a narrower gap. So a place that symmetry doesn't fix is usually taken from those bands, and is only rough.", "Coordinates of k are in the reciprocal axes of the conventional cell."], "values": {"band_gap_eV": 1.81, "gap_type": "indirect", "valence_top_at": "zone-boundary point k = (0.5, 0, 0)", "conduction_bottom_at": "Γ", "least_direct_gap_eV": 1.91, "least_direct_gap_at": "near k = (0.24, 0, 0.07)", "band_gap_with_spin_orbit_eV": 1.81}, "structure": {"cell": {"a": 8.828, "b": 14.351, "c": 11.021, "beta": 118}, "sites": [["K", "4e", -0.0032, 0.1273, 0.0343], ["K", "4e", 0.2066, 0.1137, 0.5249], ["K", "4e", 0.4161, 0.6331, 0.0893], ["K", "4e", 0.4763, 0.1204, 0.9461], ["Ga", "4e", 0.0013, 0.0581, 0.7409], ["Ga", "4e", 0.1524, 0.716, 0.2514], ["As", "4e", 0.1046, 0.2153, 0.7729], ["As", "4e", 0.2117, 0.5523, 0.2528], ["As", "4e", 0.272, 0.5279, 0.7753], ["As", "4e", 0.3815, 0.6855, 0.7772]], "relaxed_in": "r²SCAN+rVV10", "starting_structure": "a measured one from the Crystallography Open Database"}, "ground_state": {"method": "r²SCAN+rVV10", "program": "dft", "energy_above_hull_meV_per_atom": 0, "band_gap_eV": 1.45, "magnetic_order": "none"}, "notes_on_the_results": {"notes": ["Spin–orbit coupling doesn't change the gap in r²SCAN on this structure, and so is taken not to change HSE06's."]}, "run_times": {"this_property": ["HSE06 single point with band energies (40 atoms, 4 k-points, bands at 8 k-points): 1.7 min on 32 vCPUs (Intel Xeon).", "r²SCAN single point (40 atoms, 8 k-points): 60 s on 4 vCPUs (Intel Xeon).", "r²SCAN single point (40 atoms, 40 k-points): 62 s on 16 vCPUs (Intel Xeon).", "r²SCAN single point with band energies, 4 runs (40 atoms, 8 k-points): from 27 s (bands at 20 k-points) to 73 s (bands at 37 k-points) on 16 vCPUs (Intel Xeon), summing to 2.8 min.", "r²SCAN+SOC single point with band energies (40 atoms, 8 k-points, with a search for the band edges over many further k-points): 1.7 min on 16 vCPUs (Intel Xeon).", "Together these used 2.5 vCPU-hours.", "Of these, the runs added for a study of the band edges with spin–orbit coupling (methods run: r²SCAN, r²SCAN+SOC) used 93 vCPU-minutes.", "A calculation may also rest on runs that weren't added for it."]}}